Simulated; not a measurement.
{"formula": "Ca8Fe5W3O24", "space_group": "P-1", "property": "Bader charges", "method": {"name": "r²SCAN+U (U = 2.5 eV on Fe and 3 eV on W), with Bader's analysis of the density", "program": "our DFT code", "known_error": "In our tests on over 100 crystals, our DFT code's and VASP's mean charges of an element differed by 0.01 e in the median, and by about 0.3 e at most, in perchlorates, where our DFT code's match a calculation with all the electrons."}, "notes": ["Sites are numbered by element in the order of the structure's list, and are given only where an element's atoms differ by 0.05 e or more.", "A Bader charge is not an oxidation state: in a salt it's usually smaller, and in an alloy it also counts how the atoms share the space.", "Our own script averages the atoms' charges, and gives any maximum of the density on a bond between two like atoms of a non-metal or metalloid to those atoms.", "Electrons between the atoms, as in an electride, count as an atom's unless the density has a maximum there.", "The values leave out spin–orbit coupling.", "The remaining notes are on the crystal's structure and ground state.", "r²SCAN+U can choose the wrong magnetic order, or give one to a crystal that really has none."], "caution": "The crystal's structure or ground state is in some doubt; see the notes after the results.", "values": {"mean_charges_e": {"Ca": 1.61, "Fe": 1.85, "W": 3.17, "O": -1.32}, "charges_of_unlike_sites_e": {"Fe1": 1.89, "Fe2": 1.92, "Fe3": 1.92, "Fe4": 1.76, "O1": -1.31, "O2": -1.36, "O3": -1.36, "O4": -1.31, "O5": -1.31, "O6": -1.3, "O7": -1.36, "O8": -1.31, "O9": -1.29, "O10": -1.3, "O11": -1.3, "O12": -1.3}, "mean_basin_volumes_Å3": {"Ca": 11.4, "Fe": 7.8, "W": 8.4, "O": 12.8}}, "structure": {"cell": {"a": 7.748, "b": 7.752, "c": 9.385, "alpha": 113.61, "beta": 113.61, "gamma": 91.52}, "sites": [["Ca", "2i", 0.1381, 0.6055, 0.7544], ["Ca", "2i", 0.1474, 0.1016, 0.7617], ["Ca", "2i", 0.3293, 0.378, 0.2418], ["Ca", "2i", 0.3409, 0.9132, 0.2405], ["Fe", "1a", 0, 0, 0], ["Fe", "1c", 0, 0.5, 0], ["Fe", "1d", 0.5, 0, 0], ["Fe", "2i", 0.2485, 0.2514, 0.5019], ["W", "1e", 0.5, 0.5, 0], ["W", "2i", 0.2512, 0.7534, 0.4997], ["O", "2i", 0.0131, 0.2284, 0.5547], ["O", "2i", 0.021, 0.7246, 0.9597], ["O", "2i", 0.0985, 0.0835, 0.2554], ["O", "2i", 0.1823, 0.4922, 0.4605], ["O", "2i", 0.1887, 0.6609, 0.258], ["O", "2i", 0.236, 0.434, 0.9536], ["O", "2i", 0.2779, 0.0639, 0.041], ["O", "2i", 0.3135, 0.841, 0.7417], ["O", "2i", 0.3222, 0.016, 0.5496], ["O", "2i", 0.4133, 0.445, 0.7614], ["O", "2i", 0.4804, 0.7633, 0.0513], ["O", "2i", 0.4905, 0.2749, 0.4556]], "relaxed_in": "r²SCAN+U (U = 2.5 eV on Fe and 3 eV on W)", "starting_structure": "a calculated one from the Materials Project"}, "ground_state": {"method": "r²SCAN+U", "program": "our DFT code", "energy_above_hull_meV_per_atom": 11, "magnetic_order": "ferrimagnetic"}, "notes_on_the_results": {"notes": ["The remaining notes are on the crystal's structure and ground state.", "The crystal comes out as a metal with its U, which suits insulators: a U favours moments, and an order of charges or orbitals that would open a gap can be missed."]}, "run_times": {"this_property": ["Our DFT code, r²SCAN+U single point with Bader charges (40 atoms, 240 k-points, spin-polarised): 5.8 min on 32 vCPUs (AMD EPYC)."]}}